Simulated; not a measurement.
{"material": "amorphous SiO₂/largely crystalline HfO₂ with an oxide layer of 75% Pb and 25% Ce", "family": "dipole layers between amorphous silica and largely crystalline hafnia", "design": {"dopant": "Pb", "codopant": "Ce", "share": 25}, "added_cations_1e14_per_cm2": {"Ce": 1.81, "Pb": 5.44}, "method": "Learned potentials made this structure. NEP89 quenched the two films, and PET-MAD relaxed them, and then, with every mass set to 25 u, melted the middle of the stack at 5000 K, held it at 3200 K for 4.5 ps, cooled it to 1400 K in 9 ps and then to 100 K, and relaxed it. r²SCAN at 500 eV (PAW, Γ point, dipole correction) then relaxed it for up to 12 steps, towards 0.12 eV/Å. Atoms tagged 0 stayed where the potentials put them, and those tagged 2 moved as one body. The undoped stacks' and crystalline oxides' values were calculated beforehand in the DFT code, with the same PAW files. A threshold shift is the vacuum step of a blank, which is the same stack with a layer of HfO₂, less this stack's.", "check_against_measurements": "This method missed its check: for six elements, differences between mean shifts were 0.32 V off, where 0.25 was allowed and predicting no change gives 0.44. That supports a large change's direction, and not its size. The other quantities are unchecked. No measured shift was compared for Ce. No measured shift was compared for Pb.", "limits": "There is no silicon channel, gate metal or fixed charge, and the layer was put at the interface by hand. The potentials have no explicit long-range electrostatics. PET-MAD's energies favour large dipoles more than r²SCAN's do, so it probably exaggerates differences between layers. The slab's free faces can set its gap. The melt's height is fixed by an assumed volume for each oxide, which the added thickness mostly repeats.", "note": "This is one small glass. Its step scatters from glass to glass by 0.6 to 1.2 V, depending on the layer, so only the mean of many is a prediction. A state's shares are as the DFT code divides it among the atoms, and another division would give other shares.", "zero_of_the_shifts": "The blank only adds HfO₂ to HfO₂, which should shift nothing, yet its vacuum step lies 0.26 ± 0.05 V from that of the stack with no layer, for an unknown cause. So the zero of these shifts is unsure by about that much, and those from the blank were mostly more negative than the measured ones.", "threshold_shift_of_all_cells_V": {"mean": -0.707, "standard_error": 0.065, "cells": 122, "mean_from_the_stack_with_no_layer": -0.448}, "r2SCAN": {"vacuum_step_hafnia_less_silica_eV": -1.65, "slab_gap_eV": 1.6, "highest_filled_state_shares": {"O": 0.76, "Si": 0.03, "Hf": 0.02, "Pb": 0.19, "Ce": 0.0}, "lowest_empty_state_shares": {"O": 0.03, "Si": 0.0, "Hf": 0.0, "Pb": 0.0, "Ce": 0.96}, "threshold_shift_V": 0.285, "largest_force_left_eV_per_angstrom": 0.097, "dopants": {"Ce": {"effective_coordination_number": 4.82, "oxygen_bond_angstrom": 2.213, "share_of_its_oxygens_on_Si": 0.4, "share_of_its_oxygens_on_Hf": 0.5}, "Pb": {"effective_coordination_number": 3.47, "oxygen_bond_angstrom": 2.345, "share_of_its_oxygens_on_Si": 0.59, "share_of_its_oxygens_on_Hf": 0.47}}, "Si_O_Si_bridges": 42, "oxygens_on_one_Si": 12, "O_O_bonds": 0}, "structure_from_the_learned_potentials": {"cell_angstrom": [10.5, 10.5, 30.0], "elements": "O O O O O Si Si O Si Si Si Si O O O O O O Si O O O Si O Si Si O Si Si O O O O O O Si O O O O Si O O O O Si Si Si O O O Si Si Si O O O O O O O Si O O O Si O O Si Si O O Hf O O O Hf Hf O O O O Hf O O Hf O O Hf O Hf O O O Hf O O O O O Hf Hf O O O O O O O Hf O O O O O O O Hf Hf Hf Hf O O O O O Hf O O Hf Hf O O Hf Hf O O Hf Hf O Hf Hf O O Pb Pb Ce O O Pb O O Pb O Ce Pb O O O O Pb O", "tags": "000111011101001011000011101100111010001100010100101011000010011110001111122112112121112111222211122221122222211211121122211122222212112112111221111111111111111111", "positions_angstrom": [[0.65, 7.372, 8.814], [7.923, 1.244, 9.043], [8.606, 9.774, 6.03], [9.598, 4.436, 14.976], [2.8, 9.66, 10.549], [7.904, 6.562, 10.18], [7.054, 9.508, 6.473], [6.585, 6.451, 11.1], [8.261, 2.81, 9.412], [5.383, 5.784, 12.041], [3.577, 5.791, 7.405], [3.57, 9.779, 13.619], [9.646, 9.429, 8.338], [1.666, 3.479, 5.478], [8.719, 7.964, 10.268], [0.365, 2.667, 7.576], [10.272, 4.186, 12.474], [2.404, 7.054, 11.021], [6.63, 6.561, 7.208], [2.725, 1.775, 7.1], [2.504, 6.864, 6.806], [7.392, 6.573, 8.653], [1.928, 0.584, 17.236], [1.041, 1.056, 11.616], [6.708, 3.089, 12.141], [6.426, 0.661, 8.781], [5.719, 0.417, 10.184], [10.256, 4.385, 10.885], [10.016, 9.482, 6.77], [9.395, 3.806, 5.706], [9.719, 3.02, 10.13], [9.1, 5.473, 10.484], [4.61, 10.192, 12.44], [0.58, 0.2, 6.587], [5.411, 2.118, 12.218], [1.262, 1.297, 7.59], [8.175, 3.65, 8.019], [7.003, 2.709, 5.779], [7.168, 3.234, 10.562], [4.116, 5.169, 11.136], [0.353, 3.848, 6.43], [1.536, 0.612, 9.018], [5.041, 6.431, 7.497], [3.435, 1.579, 10.732], [3.737, 4.37, 6.659], [2.001, 8.55, 11.382], [5.783, 1.675, 6.088], [3.136, 2.977, 6.094], [7.8, 2.496, 13.149], [4.432, 2.27, 5.361], [2.999, 0.614, 14.324], [7.929, 3.869, 6.432], [2.702, 5.581, 10.43], [2.11, 0.664, 10.517], [6.676, 9.743, 8.046], [6.801, 7.912, 6.303], [5.627, 1.62, 7.723], [6.175, 0.134, 5.647], [4.86, 6.728, 13.192], [0.434, 5.36, 7.046], [0.163, 8.031, 6.353], [10.109, 8.417, 9.56], [0.438, 8.827, 10.918], [6.161, 4.5, 12.703], [2.317, 8.886, 12.955], [0.928, 6.899, 7.259], [2.892, 5.455, 8.837], [7.207, 5.324, 6.321], [4.763, 0.908, 11.38], [0.115, 3.639, 13.941], [1.313, 4.723, 10.583], [10.214, 2.082, 14.123], [10.09, 2.62, 19.169], [1.469, 0.166, 22.626], [10.213, 8.271, 24.636], [6.692, 6.553, 20.992], [6.689, 7.839, 19.165], [3.216, 1.582, 23.109], [3.22, 7.033, 16.962], [3.25, 3.937, 20.739], [6.717, 0.213, 24.581], [10.221, 1.33, 20.904], [10.214, 6.831, 23.112], [6.318, 8.497, 17.297], [8.458, 3.825, 18.943], [8.425, 5.198, 20.506], [4.964, 7.946, 22.822], [4.552, 8.936, 19.508], [1.291, 10.416, 20.56], [8.182, 0.471, 15.602], [4.965, 9.419, 24.211], [8.476, 5.417, 22.626], [3.215, 0.213, 24.582], [8.462, 7.943, 22.824], [3.358, 2.575, 19.18], [5.106, 6.467, 18.941], [8.545, 9.11, 18.912], [6.711, 8.272, 24.639], [4.965, 2.697, 22.819], [6.717, 5.462, 24.581], [4.966, 4.168, 24.209], [1.47, 5.064, 20.521], [10.485, 8.322, 17.383], [10.218, 5.462, 24.586], [3.216, 5.464, 24.584], [3.216, 8.273, 24.637], [8.476, 0.166, 22.626], [1.468, 5.416, 22.627], [10.218, 0.211, 24.584], [10.258, 7.77, 19.352], [10.116, 9.278, 20.809], [8.466, 2.694, 22.824], [3.224, 6.509, 20.858], [2.908, 9.786, 17.301], [5.075, 1.23, 18.929], [1.465, 7.944, 22.825], [1.495, 3.515, 18.983], [3.229, 7.496, 18.915], [3.214, 6.833, 23.111], [6.713, 6.833, 23.112], [1.466, 9.418, 24.211], [4.257, 8.914, 14.827], [6.679, 4.031, 20.632], [8.451, 6.623, 19.061], [4.97, 0.17, 22.626], [10.217, 3.021, 24.633], [8.466, 9.417, 24.211], [6.714, 3.023, 24.635], [1.468, 2.694, 22.822], [1.468, 4.167, 24.211], [8.431, 10.45, 20.516], [3.218, 3.022, 24.636], [6.762, 9.293, 20.65], [4.984, 5.175, 20.486], [6.715, 1.584, 23.11], [10.237, 6.525, 21.016], [1.755, 8.74, 19.666], [8.469, 4.168, 24.21], [5.107, 0.017, 20.525], [6.761, 1.343, 20.927], [6.719, 2.678, 19.024], [10.217, 1.581, 23.11], [4.967, 5.418, 22.625], [4.9, 3.763, 18.837], [9.615, 0.674, 12.541], [0.7, 4.602, 16.709], [8.241, 2.659, 15.494], [6.797, 2.749, 16.978], [1.61, 3.888, 14.555], [5.169, 10.279, 16.622], [0.777, 0.214, 16.176], [1.332, 6.313, 18.952], [5.14, 6.873, 15.463], [10.193, 4.039, 20.695], [9.336, 10.209, 17.097], [1.738, 8.267, 15.813], [9.981, 2.632, 17.1], [3.156, 1.059, 20.767], [2.827, 1.959, 17.15], [1.072, 0.809, 18.692], [3.535, 2.654, 14.763], [8.456, 1.212, 18.9]]}, "structure_after_r2SCAN": {"cell_angstrom": [10.5, 10.5, 30.0], "elements": "O O O O O Si Si O Si Si Si Si O O O O O O Si O O O Si O Si Si O Si Si O O O O O O Si O O O O Si O O O O Si Si Si O O O Si Si Si O O O O O O O Si O O O Si O O Si Si O O Hf O O O Hf Hf O O O O Hf O O Hf O O Hf O Hf O O O Hf O O O O O Hf Hf O O O O O O O Hf O O O O O O O Hf Hf Hf Hf O O O O O Hf O O Hf Hf O O Hf Hf O O Hf Hf O Hf Hf O O Pb Pb Ce O O Pb O O Pb O Ce Pb O O O O Pb O", "tags": "000111011101001011000011101100111010001100010100101011000010011110001111122112112121112111222211122221122222211211121122211122222212112112111221111111111111111111", "positions_angstrom": [[0.65, 7.372, 8.814], [7.923, 1.244, 9.043], [8.606, 9.774, 6.03], [9.657, 4.373, 14.948], [2.792, 9.616, 10.512], [7.91, 6.54, 10.169], [7.054, 9.508, 6.473], [6.603, 6.401, 11.096], [8.244, 2.807, 9.407], [5.374, 5.76, 12.007], [3.577, 5.791, 7.405], [3.517, 9.7, 13.577], [9.646, 9.429, 8.338], [1.666, 3.479, 5.478], [8.718, 7.942, 10.268], [0.365, 2.667, 7.576], [10.222, 4.171, 12.433], [2.357, 7.008, 11.017], [6.63, 6.561, 7.208], [2.725, 1.775, 7.1], [2.504, 6.864, 6.806], [7.392, 6.573, 8.653], [1.631, 0.431, 17.065], [1.078, 1.034, 11.623], [6.691, 3.075, 12.132], [6.426, 0.661, 8.781], [5.731, 0.384, 10.186], [10.25, 4.356, 10.847], [10.016, 9.482, 6.77], [9.395, 3.806, 5.706], [9.705, 2.981, 10.123], [9.113, 5.45, 10.428], [4.586, 10.132, 12.43], [0.58, 0.2, 6.587], [5.439, 2.047, 12.239], [1.262, 1.297, 7.59], [8.175, 3.65, 8.019], [7.003, 2.709, 5.779], [7.144, 3.229, 10.553], [4.111, 5.141, 11.111], [0.353, 3.848, 6.43], [1.536, 0.612, 9.018], [5.041, 6.431, 7.497], [3.457, 1.537, 10.732], [3.737, 4.37, 6.659], [1.972, 8.516, 11.338], [5.783, 1.675, 6.088], [3.136, 2.977, 6.094], [7.809, 2.527, 13.131], [4.432, 2.27, 5.361], [2.948, 0.526, 14.298], [7.929, 3.869, 6.432], [2.689, 5.546, 10.422], [2.127, 0.635, 10.507], [6.676, 9.743, 8.046], [6.801, 7.912, 6.303], [5.627, 1.62, 7.723], [6.175, 0.134, 5.647], [4.846, 6.731, 13.129], [0.434, 5.36, 7.046], [0.163, 8.031, 6.353], [10.095, 8.408, 9.549], [0.418, 8.831, 10.9], [6.106, 4.466, 12.698], [2.265, 8.842, 12.909], [0.928, 6.899, 7.259], [2.892, 5.455, 8.837], [7.207, 5.324, 6.321], [4.774, 0.859, 11.385], [0.119, 3.579, 13.866], [1.314, 4.669, 10.565], [10.2, 2.027, 14.053], [9.829, 2.397, 19.022], [1.193, -0.091, 22.457], [9.937, 8.014, 24.467], [6.417, 6.318, 20.822], [6.43, 7.607, 19.002], [2.94, 1.326, 22.941], [2.949, 6.863, 16.809], [3.013, 3.698, 20.609], [6.442, -0.044, 24.412], [9.942, 1.086, 20.744], [9.938, 6.574, 22.944], [6.126, 8.309, 17.122], [8.2, 3.593, 18.789], [8.159, 4.96, 20.336], [4.689, 7.689, 22.654], [4.296, 8.724, 19.306], [1.02, 10.186, 20.389], [8.011, 0.366, 15.424], [4.69, 9.162, 24.042], [8.201, 5.16, 22.458], [2.94, -0.044, 24.414], [8.186, 7.686, 22.656], [3.104, 2.342, 19.055], [4.838, 6.246, 18.766], [8.292, 8.863, 18.759], [6.436, 8.015, 24.47], [4.689, 2.44, 22.65], [6.441, 5.205, 24.413], [4.69, 3.912, 24.041], [1.205, 4.821, 20.374], [10.226, 8.083, 17.204], [9.942, 5.205, 24.417], [2.94, 5.207, 24.415], [2.94, 8.016, 24.468], [8.201, -0.091, 22.458], [1.192, 5.159, 22.458], [9.942, -0.046, 24.415], [9.991, 7.537, 19.184], [9.855, 9.044, 20.633], [8.19, 2.437, 22.655], [2.949, 6.275, 20.693], [2.644, 9.657, 17.107], [4.816, 1.019, 18.784], [1.189, 7.687, 22.657], [1.246, 3.279, 18.907], [2.966, 7.277, 18.76], [2.938, 6.576, 22.943], [6.437, 6.576, 22.944], [1.19, 9.162, 24.043], [4.155, 8.787, 14.768], [6.408, 3.797, 20.453], [8.18, 6.385, 18.891], [4.694, -0.087, 22.457], [9.942, 2.765, 24.465], [8.19, 9.16, 24.043], [6.438, 2.766, 24.466], [1.192, 2.437, 22.654], [1.192, 3.911, 24.042], [8.17, 10.225, 20.333], [2.942, 2.765, 24.467], [6.497, 9.059, 20.472], [4.722, 4.942, 20.314], [6.439, 1.327, 22.942], [9.966, 6.289, 20.842], [1.489, 8.518, 19.486], [8.193, 3.911, 24.042], [4.848, -0.216, 20.363], [6.504, 1.094, 20.76], [6.457, 2.465, 18.818], [9.941, 1.324, 22.941], [4.691, 5.162, 22.456], [4.621, 3.547, 18.659], [9.601, 0.68, 12.42], [0.824, 4.403, 16.629], [8.231, 2.599, 15.435], [6.598, 2.585, 16.802], [1.656, 3.802, 14.356], [4.937, 10.145, 16.497], [0.455, 0.04, 16.037], [1.062, 6.062, 18.783], [4.974, 6.721, 15.39], [9.918, 3.802, 20.555], [8.983, 9.868, 16.859], [1.516, 8.138, 15.632], [9.854, 2.533, 16.985], [2.894, 0.815, 20.619], [2.53, 1.816, 17.009], [0.818, 0.61, 18.547], [3.516, 2.56, 14.703], [8.206, 0.973, 18.69]]}, "run_times": ["melt and quench of 2 cells with the learned potential PET-MAD, 64 runs (162 atoms): 2,190 to 7,304 s each on 4 vCPUs (AMD EPYC, Intel Xeon).", "r²SCAN relaxation, 128 runs (162 atoms): 320 to 14,587 s each on 16 vCPUs (AMD EPYC, Intel Xeon).", "HSE06 single point, 3 runs (162 atoms): 591 to 923 s each on 16 vCPUs (AMD EPYC)."]}